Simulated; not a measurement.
{"formula": "AlOF", "space_group": "Pnma", "property": "spin–orbit splittings at the band edges", "method": {"name": "r²SCAN with spin–orbit coupling", "program": "dft", "known_error": "In our tests on 11 semiconductors with no atom heavier than tellurium, r²SCAN's split-off energies were typically 5% under the measured ones (in Carrier and Wei, arXiv:cond-mat/0403409), while its gaps are usually too narrow, and its spin splittings have had only one test against measurement (Sakano et al., arXiv:1205.3005)."}, "notes": ["The bands, and so the gap, were made self-consistent with spin–orbit coupling, with no atom moved.", "The crystal has an inversion, which with time reversal keeps every level twofold, so no band's spins are split.", "Coordinates of k are in the reciprocal axes of the conventional cell.", "The remaining notes are on the crystal's structure and ground state.", "The gap in r²SCAN is typically 20 to 30% too narrow, by our tests."], "values": {"r²SCAN_gap_without_the_coupling_eV": 6.33, "r²SCAN_gap_with_the_coupling_eV": 6.33, "valence_top_at": "zone-boundary point k = (0, 0, 0.5)", "conduction_bottom_at": "Γ", "valence_spin_splitting_meV": 0, "valence_spin_splitting_coefficient_α_eV_Å": 0, "conduction_spin_splitting_meV": 0, "conduction_spin_splitting_coefficient_α_eV_Å": 0}, "structure": {"cell": {"a": 8.994, "b": 8.518, "c": 4.834}, "sites": [["Al", "4c", 0.0735, 0.25, 0.1205], ["Al", "8d", 0.1329, 0.573, 0.4397], ["O", "4c", 0.2644, 0.25, 0.0423], ["O", "8d", 0.0155, 0.0849, 0.3013], ["F", "4c", 0.4781, 0.25, 0.7034], ["F", "8d", 0.2472, 0.5588, 0.1272]], "relaxed_in": "r²SCAN", "starting_structure": "a calculated one from the Materials Project"}, "ground_state": {"method": "r²SCAN", "program": "dft", "energy_above_hull_meV_per_atom": 35, "magnetic_order": "none"}, "notes_on_the_results": {"notes": ["Without the coupling, neither edge is a threefold level that lies clear of the other bands, so no split-off energy is given."]}, "run_times": {"this_property": ["r²SCAN+SOC single point with band energies (36 atoms, 24 k-points, with a search for the band edges over many further k-points): 29 s on 16 vCPUs (AMD EPYC)."]}}